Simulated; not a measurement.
{"material": "amorphous SiO₂/largely crystalline HfO₂ with an oxide layer of 75% V and 25% Sr", "family": "dipole layers between amorphous silica and largely crystalline hafnia", "design": {"dopant": "V", "codopant": "Sr", "share": 25}, "added_cations_1e14_per_cm2": {"Sr": 1.81, "V": 5.44}, "method": "Learned potentials made this structure. NEP89 quenched the two films, and PET-MAD relaxed them, and then, with every mass set to 25 u, melted the middle of the stack at 5000 K, held it at 3200 K for 4.5 ps, cooled it to 1400 K in 9 ps and then to 100 K, and relaxed it. r²SCAN at 500 eV (PAW, Γ point, dipole correction) then relaxed it for up to 12 steps, towards 0.12 eV/Å. Atoms tagged 0 stayed where the potentials put them, and those tagged 2 moved as one body. The undoped stacks' and crystalline oxides' values were calculated beforehand in the DFT code, with the same PAW files. A threshold shift is the vacuum step of a blank, which is the same stack with a layer of HfO₂, less this stack's.", "check_against_measurements": "This method missed its check: for six elements, differences between mean shifts were 0.32 V off, where 0.25 was allowed and predicting no change gives 0.44. That supports a large change's direction, and not its size. The other quantities are unchecked. Measured with Sr alone, in other stacks: the most negative of five caps of unknown dose (Kirsch et al., Applied Physics Letters, 2008), whose shifts were 0.25 to 0.6 V in size (Sivasubramani et al., VLSI Symposium 2007). No measured shift was compared for V.", "limits": "There is no silicon channel, gate metal or fixed charge, and the layer was put at the interface by hand. The potentials have no explicit long-range electrostatics. PET-MAD's energies favour large dipoles more than r²SCAN's do, so it probably exaggerates differences between layers. The slab's free faces can set its gap. The melt's height is fixed by an assumed volume for each oxide, which the added thickness mostly repeats.", "note": "This is one small glass. Its step scatters from glass to glass by 0.6 to 1.2 V, depending on the layer, so only the mean of many is a prediction. A state's shares are as the DFT code divides it among the atoms, and another division would give other shares.", "zero_of_the_shifts": "The blank only adds HfO₂ to HfO₂, which should shift nothing, yet its vacuum step lies 0.26 ± 0.05 V from that of the stack with no layer, for an unknown cause. So the zero of these shifts is unsure by about that much, and those from the blank were mostly more negative than the measured ones.", "threshold_shift_of_all_cells_V": {"mean": -0.378, "standard_error": 0.071, "cells": 126, "mean_from_the_stack_with_no_layer": -0.111}, "r2SCAN": {"vacuum_step_hafnia_less_silica_eV": -1.266, "slab_gap_eV": 1.639, "highest_filled_state_shares": {"O": 0.94, "Si": 0.05, "Hf": 0.0, "V": 0.01, "Sr": 0.01}, "lowest_empty_state_shares": {"O": 0.24, "Si": 0.0, "Hf": 0.03, "V": 0.73, "Sr": 0.0}, "threshold_shift_V": -0.64, "largest_force_left_eV_per_angstrom": 0.151, "dopants": {"Sr": {"effective_coordination_number": 5.45, "oxygen_bond_angstrom": 2.521, "share_of_its_oxygens_on_Si": 0.5, "share_of_its_oxygens_on_Hf": 0.25}, "V": {"effective_coordination_number": 3.72, "oxygen_bond_angstrom": 1.716, "share_of_its_oxygens_on_Si": 0.13, "share_of_its_oxygens_on_Hf": 0.57}}, "Si_O_Si_bridges": 45, "oxygens_on_one_Si": 6, "O_O_bonds": 0}, "structure_from_the_learned_potentials": {"cell_angstrom": [10.5, 10.5, 30.0], "elements": "O O O O O Si O Si O O O O Si O Si O Si O Si O O O O Si O Si Si Si O Si O O O Si O Si Si O Si Si O O Si O O Si O Si O O O O O O O Si Si O O O O Si O O O O O O Si O O Si O Hf O O O O Hf Hf O O Hf O O Hf O O Hf O Hf O O O O O Hf O Hf O O O O O O O Hf O O O Hf Hf Hf O O Hf O Hf Hf O O O Hf Hf Hf O O O O O O Hf Hf Hf O O Hf O O O O O O Hf V V O O O V O O Sr O V V O O O Sr O O O V O O O O O", "tags": "0001011101010110011000000001011011100000001011011100110001011111101111011222212112112211212122221211222212212112211212122211112221121112111112121111111111111111111111111", "positions_angstrom": [[1.98, 3.914, 8.107], [7.871, 2.614, 8.225], [5.545, 5.747, 6.729], [5.057, 8.394, 10.631], [4.013, 0.08, 6.148], [1.895, 1.854, 11.769], [3.387, 4.66, 10.73], [1.924, 4.737, 11.398], [9.98, 6.447, 5.347], [8.274, 3.924, 10.562], [4.756, 4.007, 8.496], [5.302, 0.45, 11.002], [0.583, 4.335, 8.836], [7.388, 9.27, 9.995], [4.346, 9.658, 11.344], [0.914, 9.46, 9.086], [7.845, 2.907, 6.61], [1.384, 3.352, 12.044], [1.953, 0.033, 9.667], [8.814, 4.104, 6.088], [8.344, 1.584, 5.774], [6.611, 7.559, 8.406], [1.002, 4.284, 5.693], [5.262, 9.753, 6.765], [1.362, 9.98, 6.572], [8.335, 0.04, 6.296], [10.143, 5.045, 6.187], [8.496, 1.096, 12.184], [5.351, 8.254, 6.141], [3.621, 0.604, 13.752], [9.75, 0.909, 13.236], [2.798, 0.661, 8.4], [9.384, 4.677, 12.906], [7.995, 8.838, 11.469], [3.332, 2.031, 11.052], [9.176, 7.733, 5.985], [5.084, 4.227, 6.927], [10.095, 8.07, 7.282], [2.203, 3.553, 6.519], [0.196, 9.522, 7.638], [6.27, 3.27, 6.359], [4.989, 9.603, 8.352], [4.842, 1.887, 11.572], [9.394, 0.018, 7.552], [8.781, 1.411, 10.602], [4.848, 4.384, 10.08], [2.123, 1.965, 6.214], [6.122, 6.241, 11.981], [7.642, 10.236, 12.322], [5.696, 5.713, 10.483], [6.756, 10.362, 6.636], [8.835, 9.25, 5.368], [4.091, 9.738, 12.954], [9.497, 8.432, 11.572], [10.26, 2.956, 9.009], [2.582, 0.539, 6.801], [6.294, 7.138, 6.858], [2.9, 9.723, 10.67], [7.734, 7.048, 6.178], [3.527, 5.311, 15.107], [4.746, 6.527, 12.885], [8.141, 4.048, 12.208], [7.746, 2.478, 12.753], [2.001, 5.831, 12.635], [1.098, 1.06, 10.616], [10.331, 5.324, 7.79], [5.571, 3.142, 10.893], [0.885, 5.133, 10.221], [8.759, 2.697, 9.599], [1.618, 7.943, 17.622], [3.7, 4.014, 6.11], [6.022, 8.743, 9.334], [2.631, 10.301, 17.834], [1.822, 7.367, 23.125], [5.319, 0.684, 24.653], [0.071, 0.998, 22.827], [5.318, 3.492, 24.591], [7.388, 1.586, 18.533], [8.822, 2.117, 23.12], [2.419, 9.101, 16.147], [5.256, 0.052, 19.027], [1.819, 0.685, 24.648], [4.213, 1.04, 17.506], [7.557, 9.652, 19.832], [5.323, 8.745, 24.599], [5.323, 7.368, 23.13], [9.931, 1.209, 18.545], [8.388, 3.923, 16.864], [3.572, 10.033, 24.225], [2.269, 4.778, 20.47], [0.073, 10.035, 24.223], [8.865, 6.159, 20.991], [3.571, 0.999, 22.833], [8.822, 5.932, 24.65], [5.317, 5.931, 24.653], [7.076, 8.776, 22.648], [8.527, 10.307, 17.859], [0.071, 6.251, 22.831], [6.912, 5.634, 20.662], [5.55, 7.247, 20.946], [1.82, 5.931, 24.646], [3.571, 6.252, 22.83], [1.818, 3.492, 24.586], [7.071, 6.252, 22.838], [8.736, 0.585, 15.999], [3.565, 3.521, 22.636], [0.069, 4.781, 24.215], [6.996, 8.924, 17.396], [0.071, 8.772, 22.645], [7.501, 4.34, 19.203], [0.158, 1.385, 20.455], [3.568, 4.781, 24.217], [5.32, 2.117, 23.124], [8.678, 1.737, 20.957], [0.306, 6.896, 15.765], [7.073, 10.034, 24.229], [6.725, 6.636, 18.853], [1.82, 2.116, 23.117], [6.821, 0.969, 20.344], [1.825, 8.743, 24.594], [8.82, 3.493, 24.589], [0.066, 3.522, 22.632], [5.93, 8.559, 19.191], [0.251, 5.446, 20.478], [2.006, 8.881, 19.322], [3.605, 2.406, 18.746], [7.07, 3.526, 22.638], [7.072, 1.002, 22.839], [8.823, 8.744, 24.602], [1.774, 7.23, 20.668], [0.837, 10.066, 15.349], [7.07, 4.782, 24.222], [3.595, 3.175, 20.511], [3.666, 6.246, 20.081], [0.803, 10.082, 20.251], [8.826, 0.686, 24.65], [8.855, 3.01, 18.53], [1.912, 2.102, 21.035], [5.291, 2.042, 21.031], [8.503, 6.592, 16.865], [10.303, 3.589, 19.8], [3.58, 8.775, 22.643], [9.755, 8.788, 17.75], [8.823, 7.371, 23.13], [5.919, 9.38, 16.025], [3.284, 6.363, 13.812], [6.164, 5.27, 16.495], [5.894, 0.632, 16.253], [2.172, 1.074, 13.16], [10.22, 7.156, 17.263], [6.395, 8.894, 14.6], [4.983, 4.762, 20.593], [10.069, 6.884, 13.244], [4.424, 8.671, 16.541], [7.413, 5.428, 17.494], [3.506, 4.403, 16.791], [3.758, 5.466, 18.186], [4.747, 1.762, 13.244], [2.001, 3.93, 16.85], [6.688, 2.774, 15.208], [7.119, 7.501, 12.02], [4.494, 2.977, 16.461], [6.806, 4.924, 12.674], [9.768, 10.383, 14.723], [0.036, 6.059, 18.6], [9.173, 8.931, 14.424], [2.705, 7.778, 14.46], [3.462, 0.348, 15.328], [3.904, 8.179, 19.332]]}, "structure_after_r2SCAN": {"cell_angstrom": [10.5, 10.5, 30.0], "elements": "O O O O O Si O Si O O O O Si O Si O Si O Si O O O O Si O Si Si Si O Si O O O Si O Si Si O Si Si O O Si O O Si O Si O O O O O O O Si Si O O O O Si O O O O O O Si O O Si O Hf O O O O Hf Hf O O Hf O O Hf O O Hf O Hf O O O O O Hf O Hf O O O O O O O Hf O O O Hf Hf Hf O O Hf O Hf Hf O O O Hf Hf Hf O O O O O O Hf Hf Hf O O Hf O O O O O O Hf V V O O O V O O Sr O V V O O O Sr O O O V O O O O O", "tags": "0001011101010110011000000001011011100000001011011100110001011111101111011222212112112211212122221211222212212112211212122211112221121112111112121111111111111111111111111", "positions_angstrom": [[1.98, 3.914, 8.107], [7.871, 2.614, 8.225], [5.545, 5.747, 6.729], [5.092, 8.367, 10.615], [4.013, 0.08, 6.148], [1.965, 1.895, 11.708], [3.472, 4.701, 10.714], [2.001, 4.78, 11.359], [9.98, 6.447, 5.347], [8.336, 3.923, 10.511], [4.756, 4.007, 8.496], [5.332, 0.431, 10.88], [0.583, 4.335, 8.836], [7.408, 9.291, 9.945], [4.379, 9.651, 11.274], [0.914, 9.46, 9.086], [7.845, 2.907, 6.61], [1.482, 3.391, 12.0], [1.959, 0.027, 9.658], [8.814, 4.104, 6.088], [8.344, 1.584, 5.774], [6.611, 7.559, 8.406], [1.002, 4.284, 5.693], [5.262, 9.753, 6.765], [1.362, 9.98, 6.572], [8.335, 0.04, 6.296], [10.143, 5.045, 6.187], [8.598, 1.049, 12.088], [5.351, 8.254, 6.141], [3.738, 0.669, 13.626], [9.93, 0.832, 13.02], [2.798, 0.661, 8.4], [9.552, 4.664, 12.813], [8.072, 8.834, 11.38], [3.382, 2.043, 10.935], [9.176, 7.733, 5.985], [5.084, 4.227, 6.927], [10.095, 8.07, 7.282], [2.203, 3.553, 6.519], [0.196, 9.522, 7.638], [6.27, 3.27, 6.359], [4.989, 9.603, 8.352], [4.897, 1.878, 11.428], [9.394, 0.018, 7.552], [8.795, 1.363, 10.504], [4.917, 4.398, 10.054], [2.123, 1.965, 6.214], [6.272, 6.188, 11.927], [7.713, 10.216, 12.264], [5.827, 5.686, 10.434], [6.756, 10.362, 6.636], [8.835, 9.25, 5.368], [4.146, 9.774, 12.874], [9.587, 8.47, 11.421], [10.26, 2.956, 9.009], [2.582, 0.539, 6.801], [6.294, 7.138, 6.858], [2.92, 9.701, 10.634], [7.734, 7.048, 6.178], [3.627, 5.173, 14.984], [4.91, 6.414, 12.833], [8.305, 4.022, 12.143], [7.923, 2.455, 12.679], [2.11, 5.876, 12.586], [1.132, 1.07, 10.608], [10.331, 5.324, 7.79], [5.654, 3.136, 10.813], [0.931, 5.156, 10.2], [8.772, 2.678, 9.564], [1.88, 7.954, 17.366], [3.7, 4.014, 6.11], [6.036, 8.748, 9.317], [2.838, 10.385, 17.622], [2.066, 7.436, 22.696], [5.564, 0.752, 24.224], [0.316, 1.066, 22.397], [5.563, 3.56, 24.162], [7.672, 1.632, 18.184], [9.067, 2.185, 22.691], [2.682, 9.107, 15.956], [5.492, 0.184, 18.673], [2.064, 0.753, 24.219], [4.45, 1.087, 17.118], [7.737, 9.68, 19.416], [5.567, 8.813, 24.17], [5.567, 7.437, 22.7], [10.23, 1.34, 18.131], [8.57, 3.999, 16.439], [3.817, 10.101, 23.795], [2.487, 4.855, 20.193], [0.318, 10.103, 23.793], [9.095, 6.263, 20.58], [3.815, 1.067, 22.404], [9.066, 6.0, 24.221], [5.561, 5.999, 24.223], [7.32, 8.845, 22.218], [8.886, 10.309, 17.655], [0.316, 6.319, 22.401], [7.142, 5.767, 20.21], [5.782, 7.348, 20.514], [2.064, 5.999, 24.217], [3.815, 6.32, 22.401], [2.062, 3.56, 24.156], [7.315, 6.32, 22.408], [9.073, 0.554, 15.77], [3.809, 3.589, 22.206], [0.313, 4.849, 23.786], [7.366, 9.041, 16.968], [0.315, 8.84, 22.215], [7.736, 4.447, 18.762], [0.398, 1.513, 20.044], [3.812, 4.85, 23.787], [5.564, 2.185, 22.694], [8.92, 1.791, 20.552], [0.63, 6.836, 15.47], [7.317, 10.103, 23.799], [6.916, 6.73, 18.393], [2.064, 2.184, 22.688], [7.056, 1.002, 19.974], [2.069, 8.811, 24.165], [9.064, 3.561, 24.16], [0.311, 3.591, 22.203], [6.051, 8.652, 18.64], [0.478, 5.473, 20.16], [2.154, 8.962, 19.044], [3.867, 2.701, 18.219], [7.314, 3.594, 22.208], [7.316, 1.07, 22.41], [9.067, 8.812, 24.173], [1.965, 7.304, 20.36], [1.105, 9.909, 15.057], [7.314, 4.85, 23.792], [3.857, 3.29, 20.109], [3.876, 6.36, 19.806], [0.866, 10.155, 19.865], [9.07, 0.754, 24.221], [9.084, 3.086, 18.093], [2.204, 2.149, 20.584], [5.509, 2.114, 20.596], [8.764, 6.658, 16.48], [10.498, 3.666, 19.421], [3.824, 8.843, 22.214], [10.06, 8.763, 17.522], [9.067, 7.439, 22.701], [6.219, 9.491, 15.699], [3.455, 6.27, 13.767], [6.366, 5.341, 16.092], [6.13, 0.739, 15.821], [2.281, 1.153, 13.109], [10.488, 7.138, 16.941], [6.406, 8.824, 14.278], [5.235, 4.86, 20.23], [10.194, 6.897, 13.067], [4.815, 8.892, 16.576], [7.634, 5.507, 17.075], [3.564, 4.155, 16.769], [3.874, 5.457, 17.94], [4.851, 1.797, 13.092], [2.013, 3.842, 16.687], [6.701, 3.058, 14.85], [7.254, 7.456, 11.923], [4.567, 2.893, 15.966], [6.962, 4.875, 12.638], [10.013, 10.316, 14.506], [0.298, 6.042, 18.242], [9.306, 8.899, 14.268], [3.109, 7.74, 14.459], [3.646, 0.378, 15.196], [4.062, 8.267, 19.042]]}, "run_times": ["melt and quench of 2 cells with the learned potential PET-MAD, 64 runs (169 atoms): 2,301 to 7,429 s each on 4 vCPUs (AMD EPYC, Intel Xeon).", "r²SCAN relaxation, 128 runs (169 atoms): 111 to 795 s each on 16 vCPUs (AMD EPYC, Intel Xeon).", "HSE06 single point, 4 runs (169 atoms): 723 to 1,147 s each on 16 vCPUs (AMD EPYC, Intel Xeon)."]}